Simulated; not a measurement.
{"formula": "YMg3Al8", "space_group": "P3m1", "property": "Bader charges", "method": {"name": "r²SCAN, with Bader's analysis of the density", "program": "our DFT code", "known_error": "In our tests on over 100 crystals, our DFT code's and VASP's mean charges of an element differed by 0.01 e in the median, and by about 0.3 e at most, in perchlorates, where our DFT code's match a calculation with all the electrons."}, "notes": ["Sites are numbered by element in the order of the structure's list, and are given only where an element's atoms differ by 0.05 e or more.", "A Bader charge is not an oxidation state: in a salt it's usually smaller, and in an alloy it also counts how the atoms share the space.", "Our own script averages the atoms' charges, and gives any maximum of the density on a bond between two like atoms of a non-metal or metalloid to those atoms.", "Electrons between the atoms, as in an electride, count as an atom's unless the density has a maximum there."], "values": {"mean_charges_e": {"Y": 1.37, "Mg": 1.52, "Al": -0.74}, "charges_of_unlike_sites_e": {"Al1": -0.8, "Al2": -0.52, "Al3": -0.67, "Al4": -0.86}, "mean_basin_volumes_Å3": {"Y": 16.9, "Mg": 7.2, "Al": 23.4}}, "structure": {"cell": {"a": 5.482, "c": 8.667}, "sites": [["Y", "1a", 0, 0, 0], ["Mg", "1a", 0, 0, 0.377], ["Mg", "1b", "1/3", "2/3", 0.5005], ["Mg", "1b", "1/3", "2/3", 0.8662], ["Al", "1c", "2/3", "1/3", 0.4408], ["Al", "1c", "2/3", "1/3", 0.9359], ["Al", "3d", 0.496, 0.504, 0.187], ["Al", "3d", 0.8378, 0.1622, 0.6849]], "relaxed_in": "r²SCAN", "starting_structure": "a calculated one from the Alexandria database"}, "ground_state": {"method": "r²SCAN", "program": "our DFT code", "energy_above_hull_meV_per_atom": 5, "magnetic_order": "none"}, "run_times": {"this_property": ["Our DFT code, r²SCAN single point with Bader charges (12 atoms, 450 k-points): 23 s on 4 vCPUs (AMD EPYC)."]}}